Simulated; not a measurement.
{"formula": "LaNiSb", "space_group": "P6_3/mmc", "property": "Bader charges", "method": {"name": "r²SCAN, with Bader's analysis of the density", "program": "our DFT code", "known_error": "In our tests on over 100 crystals, our DFT code's and VASP's mean charges of an element differed by 0.01 e in the median, and by about 0.3 e at most, in perchlorates, where our DFT code's match a calculation with all the electrons."}, "notes": ["A Bader charge is not an oxidation state: in a salt it's usually smaller, and in an alloy it also counts how the atoms share the space.", "Our own script averages the atoms' charges, and gives any maximum of the density on a bond between two like atoms of a non-metal or metalloid to those atoms.", "Electrons between the atoms, as in an electride, count as an atom's unless the density has a maximum there.", "The values leave out spin–orbit coupling."], "values": {"mean_charges_e": {"La": 1.54, "Ni": -0.55, "Sb": -1.0}, "mean_basin_volumes_Å3": {"La": 22.8, "Ni": 18.5, "Sb": 30.2}}, "structure": {"cell": {"a": 4.396, "c": 8.54}, "sites": [["La", "2a", 0, 0, 0], ["Ni", "2c", "1/3", "2/3", 0.25], ["Sb", "2d", "1/3", "2/3", 0.75]], "relaxed_in": "r²SCAN", "starting_structure": "a calculated one from the Materials Project"}, "ground_state": {"method": "r²SCAN", "program": "our DFT code", "energy_above_hull_meV_per_atom": 55, "magnetic_order": "none"}, "run_times": {"this_property": ["Our DFT code, r²SCAN single point with Bader charges (6 atoms, 726 k-points): 17 s on 4 vCPUs (AMD EPYC)."]}}